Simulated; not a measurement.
{"formula": "Sc3In", "space_group": "P6_3/mmc", "property": "sound speeds, the Debye temperature, and rough estimates of the thermal conductivity", "method": {"name": "Christoffel's equation for sound, starting from the crystal as relaxed in PBEsol", "program": "dft", "run_in": "PBEsol", "by_quantity": ["Debye temperature, longitudinal speed of sound, transverse speed of sound: PBEsol, from the elastic constants"], "in_general": "The elastic constants, from strained cells in the ground state's own method, give the speeds and the Debye temperature. Cahill's model gives the conductivity of a glass, and Slack's formula a rough one for the crystal, with no scattering calculated and the anharmonicity guessed from Poisson's ratio. In our test on 51 measured crystals, with r²SCAN's elastic constants, Slack's was typically off by a factor of 2.6, either way. The ground state's own program gives the stresses. Our own scripts fit the elastic constants to them, and apply the published formulas."}, "structure": {"cell": {"a": 6.332, "c": 5.141}, "sites": [["Sc", "6h", 0.8313, 0.6626, 0.25], ["In", "2c", "1/3", "2/3", 0.25]], "relaxed_in": "PBEsol", "starting_structure": "a measured one from the Crystallography Open Database"}, "values": {"longitudinal_sound_speed_of_a_polycrystal_in_km/s": 5.17, "shear_sound_speed_of_a_polycrystal_in_km/s": 2.99, "Debye_mean_of_the_sound_speeds_in_km/s": 3.32, "highest_sound_speed_in_any_direction_in_km/s": 5.27, "lowest_sound_speed_in_any_direction_in_km/s": 2.85, "acoustic_impedance_of_a_polycrystal_in_MRayl": 24.0, "Debye_temperature_from_the_elastic_constants_in_K": 351, "least_lattice_thermal_conductivity_at_300_K_by_Cahill's_model_in_W/(m_K)": 0.72, "lattice_thermal_conductivity_at_300_K_by_Slack's_formula_in_W/(m_K)": null}, "notes_on_the_results": {"notes": ["Sound, from the elastic constants by the DFT code's PBEsol: in a polycrystal 5.17 km/s lengthwise and 2.99 in shear, from a bulk modulus of 68.6 GPa, a shear modulus of 41.7 GPa and a density of 4.64 g/cm³. Its acoustic impedance is 24.0 MRayl.", "The three waves' speeds in km/s are 5.06, 3.14 and 2.85 along a; 5.24, 3.14 and 3.14 along c. Over all directions they range from 2.85 to 5.27.", "Debye temperature: 351 K, from a mean speed of 3.32 km/s, which is over the single crystal's directions and weights the slowest waves most.", "Cahill's model gives 0.72 W/(m K) at 300 K for the conductivity that its lattice would have as a glass, which is roughly the least that it could have.", "In PBEsol it is a metal, whose electrons carry and scatter heat, so Slack's estimate is left out."]}, "run_times": {"this_calculation": ["PBEsol relaxation in a fixed cell for the elastic constants, 5 runs (8 atoms, 1,573 k-points, spin-polarised, 3 steps): 21 s to 3.3 min each on 16 vCPUs, summing to 6.1 min."]}}